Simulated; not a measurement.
{"formula": "C22H30Cl4N8Pd", "space_group": "P-1", "property": "relaxed structure and formation energy", "method": {"name": "r²SCAN+rVV10", "program": "dft", "known_error": "On molecular and organic crystals with hydrogen in our tests, none with a Hubbard U, it put 14 formation energies 0.1 eV per atom below their measured enthalpies, and made volumes 5% too small, on average. Its competing phases and elements may have used any of our builds. Put on one zero, their energies agreed within 0.13 meV per atom in nine of ten, but about one magnetic run in fifty ended in another state."}, "notes": ["The hull is built from a list of measured and predicted phases of these elements, in the same method. Most of those were relaxed by a learned potential and then loosely by DFT, which in a few left the potential's cell as it was.", "In our tests the cohesive energies of 22 transition metals missed by 0.4 eV per atom on average, and a compound carries its elements' errors in proportion.", "The formation energy leaves out zero-point energy, which matters with so much hydrogen.", "The cohesive energy is relative to free atoms, and not to free molecules.", "An organic compound can lie far above the hull and still keep, since its bonds change only over high barriers.", "The groups are judged by their atoms' distances, and leave out bonds to metals.", "A label such as C1 counts that element's sites, in the structure's order.", "The formation energy is relative to fcc Pd (ferromagnetic in r²SCAN+rVV10, unlike the real metal; the moments lower that metal by about 10 meV per Pd atom), graphite, N₂ molecules, H₂ molecules and Cl₂ molecules.", "Our list of phases has no other structure of this formula, so none was compared.", "In a crystal of molecules, the gap in r²SCAN+rVV10 was typically 35 to 45% narrower than by G₀W₀ in our tests."], "values": {"formation_energy_eV_per_atom": -0.129, "energy_above_hull_meV_per_atom": 232, "cohesive_energy_eV_per_atom": 4.56, "band_gap_eV": 2.29, "gap_is_direct": true, "least_direct_gap_eV": 2.29, "density_g_per_cm3": 1.67, "volume_Å3_per_atom": 9.99, "magnetic_order": "none", "covalent_groups_of_non_metals_per_formula_unit": {"C11H15N4": 2}, "dimensions_of_bonding": 0, "is_polar": false, "nearest_neighbours_Å": {"C–H": 1.08, "C–N": 1.16, "Pd–Cl": 2.31}, "neighbours": {"Pd": "4 Cl (2 at 2.31 and 2 at 2.32 Å) [PdCl₄ square]", "C1, C2, C8 and C11": "2 H at 1.09 to 1.10 Å (107 to 109° apart) and 2 C at 1.45 to 1.53 Å (C–C–C 111 to 114°)", "C3 and C10": "2 H at 1.09 Å (109° apart), 1 N at 1.46 Å and 1 C at 1.52 Å (N–C–C 110 to 112°)", "C4 and C9": "1 N at 1.16 Å and 1 C at 1.45 Å (N–C–C 178 to 180°)", "C5 and C6": "1 H at 1.08 Å, 1 C at 1.36 Å and 1 N at 1.37 to 1.38 Å (C–C–N 107°)", "C7": "1 H at 1.08 Å and 2 N at 1.33 and 1.34 Å (N–C–N 108°)", "N1 and N3": "3 C at 1.33 to 1.46 Å", "N2 and N4": "1 C at 1.16 Å", "H1, H2, H3, H4, H5, H6, H7, H8, H9, H10, H11, H12, H13, H14 and H15": "1 C at 1.08 to 1.10 Å", "Cl1 and Cl2": "1 Pd at 2.31 to 2.32 Å"}, "lowest_mixture_of_other_formulas": [{"formula": "NH4Cl", "space_group": "P-43m", "share_of_atoms": 0.369, "formation_energy_eV_per_atom": -0.706, "structure_is_from": "the Materials Project"}, {"formula": "C", "share_of_atoms": 0.331}, {"formula": "NH3", "space_group": "P2_13", "share_of_atoms": 0.246, "formation_energy_eV_per_atom": -0.365, "structure_is_from": "the Materials Project"}, {"formula": "CH4", "space_group": "I-43m", "share_of_atoms": 0.038, "formation_energy_eV_per_atom": -0.258, "structure_is_from": "the Materials Project"}, {"formula": "Pd", "share_of_atoms": 0.015}], "energy_above_that_mixture_meV_per_atom": 232}, "structure": {"cell": {"a": 8.153, "b": 8.837, "c": 10.496, "alpha": 90.49, "beta": 108.81, "gamma": 113.3}, "sites": [["Pd", "1a", 0, 0, 0], ["C", "2i", 0.151, 0.3403, 0.5694], ["C", "2i", 0.1825, 0.2409, 0.4669], ["C", "2i", 0.2155, 0.6798, 0.0595], ["C", "2i", 0.2212, 0.1018, 0.5171], ["C", "2i", 0.2487, 0.7574, 0.8357], ["C", "2i", 0.2829, 0.6904, 0.7353], ["C", "2i", 0.2834, 0.5292, 0.8949], ["C", "2i", 0.3121, 0.8747, 0.2729], ["C", "2i", 0.3229, 0.749, 0.359], ["C", "2i", 0.3338, 0.4368, 0.6901], ["C", "2i", 0.3564, 0.849, 0.1452], ["N", "2i", 0.2501, 0.6554, 0.9341], ["N", "2i", 0.2509, 0.9903, 0.5568], ["N", "2i", 0.3037, 0.5489, 0.7742], ["N", "2i", 0.3315, 0.6457, 0.424], ["H", "2i", 0.0396, 0.258, 0.6046], ["H", "2i", 0.0565, 0.1896, 0.3738], ["H", "2i", 0.0699, 0.6708, 0.0297], ["H", "2i", 0.103, 0.4286, 0.5154], ["H", "2i", 0.1692, 0.872, 0.2451], ["H", "2i", 0.2247, 0.5773, 0.1145], ["H", "2i", 0.2218, 0.8665, 0.8444], ["H", "2i", 0.2937, 0.7308, 0.6407], ["H", "2i", 0.286, 0.4263, 0.9494], ["H", "2i", 0.3013, 0.3217, 0.4373], ["H", "2i", 0.344, 0.9485, 0.0868], ["H", "2i", 0.378, 0.3536, 0.7546], ["H", "2i", 0.4136, 0.9967, 0.3332], ["H", "2i", 0.4497, 0.5135, 0.6566], ["H", "2i", 0.503, 0.8617, 0.1732], ["Cl", "2i", 0.1421, 0.0988, 0.8413], ["Cl", "2i", 0.2044, 0.2517, 0.1429]], "relaxed_in": "r²SCAN+rVV10", "before_relaxation": {"source": "a measured one from the Crystallography Open Database", "space_group": "P-1", "cell": {"a": 8.336, "b": 8.89, "c": 10.667, "alpha": 90.52, "beta": 107.26, "gamma": 113.69}, "sites": [["Pd", "1a", 0, 0, 0], ["C", "2i", 0.1546, 0.3383, 0.5661], ["C", "2i", 0.1887, 0.2393, 0.4658], ["C", "2i", 0.2146, 0.6791, 0.052], ["C", "2i", 0.2267, 0.0999, 0.5162], ["C", "2i", 0.2431, 0.7526, 0.8275], ["C", "2i", 0.2765, 0.6861, 0.7284], ["C", "2i", 0.2791, 0.5279, 0.8863], ["C", "2i", 0.315, 0.8746, 0.2614], ["C", "2i", 0.3191, 0.7469, 0.3472], ["C", "2i", 0.3313, 0.4343, 0.6838], ["C", "2i", 0.3573, 0.8451, 0.1343], ["N", "2i", 0.2465, 0.6524, 0.9259], ["N", "2i", 0.2547, 0.9906, 0.5553], ["N", "2i", 0.2985, 0.5457, 0.7665], ["N", "2i", 0.3234, 0.6452, 0.4112], ["H", "2i", 0.0574, 0.261, 0.5992], ["H", "2i", 0.0783, 0.196, 0.3848], ["H", "2i", 0.089, 0.6751, 0.0322], ["H", "2i", 0.1092, 0.4173, 0.5211], ["H", "2i", 0.191, 0.8752, 0.2362], ["H", "2i", 0.2203, 0.5886, 0.1039], ["H", "2i", 0.2215, 0.8496, 0.829], ["H", "2i", 0.2834, 0.7283, 0.6477], ["H", "2i", 0.2872, 0.4409, 0.9352], ["H", "2i", 0.2951, 0.3153, 0.4405], ["H", "2i", 0.3566, 0.9355, 0.0809], ["H", "2i", 0.3667, 0.3555, 0.7375], ["H", "2i", 0.4073, 0.985, 0.3115], ["H", "2i", 0.4342, 0.5003, 0.651], ["H", "2i", 0.4824, 0.847, 0.1589], ["Cl", "2i", 0.1324, 0.093, 0.8373], ["Cl", "2i", 0.2061, 0.2507, 0.1348]]}}, "measured": ["Measured at 140 K: a = 8.336 Å, b = 8.890 Å, c = 10.667 Å, α = 90.52°, β = 107.26° and γ = 113.69° (Fei et al., Organometallics, 2007; COD 4072694). The relaxed volume is 5.0% smaller. In the measured cell, the relaxed fractional coordinates put every atom but H within 0.14 Å of its measured place, and every H within 0.24 Å. A measured place of H is often rough, above all where it was found with X-rays, which hardly see H and put it too near the atom that it is bonded to."], "notes_on_the_results": {"notes": ["DFT reaches this structure both by itself and after a learned potential has taken the relaxation's first steps. No distortion of lower symmetry was looked for, except any that an order of spins or orbitals brings, so the crystal may be unstable against one.", "Its volume ends 5% smaller than in the measured structure from which it began. The calculation leaves out thermal and zero-point expansion.", "The strongest bonds, judged by their lengths, form separate C₁₁H₁₅N₄ and PdCl₄ groups, and the shortest contact between those is H–Cl at 2.38 Å. Between atoms other than H it is C–N at 3.13 Å.", "No moments survive from a start with parallel spins.", "The band gap is direct, at the zone-boundary point k = (0, 0.5, 0). The valence bands are as high at the zone-boundary point k = (0, 0.5, −0.5), to within 0.01 eV. Here k is in the reciprocal axes of the conventional cell."]}, "run_times": {"relaxation_and_ground_state": ["The learned potential PET-MAD, first guess at the structure, which DFT may not use (65 atoms): 33 s on 4 vCPUs (AMD EPYC).", "r²SCAN+rVV10 single point, 2 runs (65 atoms, 18 k-points, spin-polarised): 32 to 36 s each on 16 vCPUs (Intel Xeon).", "r²SCAN+rVV10 relaxation, 4 runs (65 atoms): from 16 s (18 k-points, 2 steps) to 80 s (18 k-points, 13 steps) on 16 vCPUs (Intel Xeon), summing to 3.3 min.", "r²SCAN+rVV10 single point with band energies, 2 runs (65 atoms, 18 k-points): 21 s (bands at 16 k-points) and 48 s (bands at 70 k-points) on 16 vCPUs (Intel Xeon).", "Together these used 92 vCPU-minutes."]}}